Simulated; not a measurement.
{"formula": "Y3SnB", "space_group": "Pm-3m", "property": "electric field gradients and quadrupole couplings", "method": {"name": "r²SCAN", "program": "dft", "known_error": "In our tests on 74 crystals, 83 quadrupole couplings of various elements lay typically 10% from the measured ones, and within 25% four times in five, though small ones can be far off."}, "notes": ["The gradients are for atoms at rest. Vzz is the tensor's principal value of largest size.", "Spin–orbit coupling is left out, which can move the gradients at and beside Sn. In our tests it moved some heavy elements' by next to nothing, and Bi's in Bi₂Se₃ by over half."], "structure": {"cell": {"a": 5.02}, "sites": [["Y", "3c", 0, 0.5, 0.5], ["Sn", "1a", 0, 0, 0], ["B", "1b", 0.5, 0.5, 0.5]], "relaxed_in": "r²SCAN", "starting_structure": "a calculated one from the Alexandria database"}, "values": {"sites": {"Y": {"Vzz_1e21_V_per_m2": -24.7, "asymmetry": 0.0, "Vzz_axis": "along ⟨100⟩ (towards a neighbouring B)"}, "Sn": {"Vzz_1e21_V_per_m2": 0.0}, "B": {"Vzz_1e21_V_per_m2": 0.0}}}, "ground_state": {"method": "r²SCAN", "program": "dft", "energy_above_hull_meV_per_atom": 53, "magnetic_order": "none"}, "notes_on_the_results": {"notes": ["Among the atoms of Y, Vzz lies along 3 different directions."]}, "run_times": {"this_property": ["r²SCAN single point with electric field gradients, 2 runs (5 atoms): 7 s (1,458 k-points) and 11 s (3,456 k-points) on 4 vCPUs (AMD EPYC)."]}}